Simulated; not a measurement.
{"formula": "Gd2NCl3", "space_group": "Pbcn", "property": "orbital make-up of the electronic states", "method": {"name": "r²SCAN, with Löwdin's projections of the states", "program": "our DFT code", "known_error": "In our tests on 61 crystals, our DFT code and VASP agreed within 0.05 eV on a centre and 1 point on a share nine times in ten, but another choice of orbitals often changes a share by 10 to 60% of itself, and typically moves a centre by 0.1 eV, or by 0.3 for an early metal's d and 0.7 for a metal's p."}, "notes": ["Our DFT code projects the states on free atoms' orbitals, made orthogonal by Löwdin's method, and our own script averages over energy, so counts and shares are approximate.", "A shell's centre is the mean energy of the middle 80% of its filled states, over all its element's atoms, and its marks are the means around their 10% and 90% points. Its count includes its share of the bonds, so a formally empty shell has one too.", "What a shell has below the lowest energy that is counted, as in the 2s bands of N, O and F, is left out, so its count can be short.", "r²SCAN puts Gd's filled 4f states about 3 eV too high, and its empty ones too low.", "Energies are from the valence-band top, and states are counted down to −12 eV. A shell may have gaps between its marks, so its centre is a mean and needn't be a level. Weight in a distant band can pull a mark far out, and the centre too.", "The shares of the highest filled and the lowest empty state are means over any states that are degenerate with them. Those within 0.3 eV can differ, since a flatter band nearby can outweigh that state.", "The rest of the states lies in shells that aren't named, such as most elements' outer s, or in no orbital, as between the atoms. Most metals' empty p shells aren't projected on, so their neighbours' counts and shares take in part of that weight.", "The d shell of Gd is wide enough to take in part of the neighbours' states, so its weight in the filled states can be too high.", "These states are calculated without spin–orbit coupling, which would split Gd 4f.", "The remaining notes are on the crystal's structure and ground state.", "The gap of a halide in r²SCAN is typically 25 to 35% too narrow, by our tests.", "r²SCAN can choose the wrong magnetic order, or give one to a crystal that really has none."], "values": {"filled_shells": {"Gd 5d": {"electrons_per_atom": 1.5, "centre_eV": -2.23, "lower_mark_eV": -7.8, "upper_mark_eV": -0.3}, "Gd 4f": {"electrons_per_atom": 7.1, "centre_eV": -3.28, "lower_mark_eV": -3.5, "upper_mark_eV": -3.0}, "N 2p": {"electrons_per_atom": 4.0, "centre_eV": -0.58, "lower_mark_eV": -2.1, "upper_mark_eV": -0.1}, "Cl 3p": {"electrons_per_atom": 5.4, "centre_eV": -2.79, "lower_mark_eV": -3.9, "upper_mark_eV": -1.4}}, "shares_within_0.3_eV_of_the_valence_band_top_percent": {"N 2p": 61, "Gd 5d": 16, "Cl 3p": 14, "Gd 4f": 5, "the rest": 4}, "shares_within_0.3_eV_of_the_conduction_band_bottom_percent": {"Gd 4f": 94, "Gd 5d": 4, "the rest": 1}, "shares_of_the_highest_filled_state_percent": {"N 2p": 61, "Cl 3p": 18, "Gd 5d": 13, "Gd 4f": 5, "the rest": 3}, "shares_of_the_lowest_empty_state_percent": {"Gd 4f": 66, "Gd 5d": 30, "Cl 3p": 1, "the rest": 3}}, "structure": {"cell": {"a": 13.065, "b": 6.738, "c": 6.144}, "sites": [["Gd", "8d", 0.0916, 0.1731, 0.0069], ["N", "4c", 0, 0.9905, 0.25], ["Cl", "4c", 0, 0.4992, 0.25], ["Cl", "8d", 0.2198, 0.1382, 0.3928]], "relaxed_in": "r²SCAN", "starting_structure": "a calculated one from the Materials Project"}, "ground_state": {"method": "r²SCAN", "program": "our DFT code", "energy_above_hull_meV_per_atom": 0, "magnetic_order": "antiferromagnetic"}, "run_times": {"this_property": ["Our DFT code, r²SCAN single point with density of states (24 atoms, 48 k-points, 405-point k-mesh for the density of states, spin-polarised): 2.5 min on 16 vCPUs (AMD EPYC)."]}}